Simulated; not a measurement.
{"formula": "La2Pt2O7", "space_group": "Fd-3m", "property": "Seebeck coefficient against doping and temperature", "of": {"carriers": "holes"}, "method": {"name": "Boltzmann equation at a constant relaxation time, on HSE06's bands with spin–orbit coupling, as our own script fitted them to its levels and r²SCAN's", "program": "The DFT code and BoltzTraP2 26.3.1", "known_error": "In our only tests with gaps over 1 eV in r²SCAN, on three oxides and TiCoSb, whose gaps reach 2.2 eV, it fell short of all 14 measured coefficients, typically by a third."}, "notes": ["BoltzTraP2 interpolated the bands from 40 k-points that symmetry leaves distinct, and misses further points near the edges by about 2 meV.", "Each mass is that of one parabolic band with as many holes and the same conductivity or Seebeck coefficient.", "While one sign of carrier conducts, the coefficient depends on how the relaxation time changes with energy, and not on its length. The second set of values has scattering in proportion to the density of states, which in doped crystals missed measurements by more, nearly always falling short, and sometimes had the wrong sign.", "Doping only moves the Fermi level in the static crystal's bands, which is crude at 10²¹ per cm³. Phonon drag and polarons are left out, and whether the crystal can be so doped or so heated isn't calculated.", "The remaining notes are on the crystal's structure and ground state.", "In our tests on compounds of Rh, Ir, Pd, Pt or Au with oxygen or a halogen, the gap in r²SCAN was typically 30 to 50% narrower than HSE06's, which may itself be too wide."], "caution": "Some of these results are doubtful; see the notes after them.", "values": {"net_doping_per_cm3": [1e+18, 1e+19, 1e+20, 1e+21], "seebeck_coefficient_microvolt_per_K": {"300 K": [799, 600, 402, 207], "600 K": [854, 656, 458, 259], "900 K": [875, 676, 478, 278]}, "seebeck_coefficient_with_scattering_by_density_of_states_microvolt_per_K": {"300 K": [824, 626, 430, 254], "600 K": [905, 707, 509, 310], "900 K": [907, 709, 510, 308]}, "conductivity_over_relaxation_time_1e18_per_ohm_m_s": {"300 K": [0.0025, 0.025, 0.25, 2.3], "600 K": [0.0022, 0.022, 0.22, 2.2], "900 K": [0.0023, 0.023, 0.23, 2.3]}, "fermi_level_below_the_valence_band_top_eV": {"300 K": [-0.19, -0.13, -0.07, -0.01], "600 K": [-0.42, -0.3, -0.18, -0.05], "900 K": [-0.65, -0.47, -0.29, -0.1]}, "conductivity_mass_in_electron_masses": {"300 K": [11, 11, 12, 12], "600 K": [13, 13, 13, 13], "900 K": [12, 12, 12, 12]}, "seebeck_mass_in_electron_masses": {"300 K": [11, 11, 11, 10], "600 K": [8.2, 8.2, 8.1, 7.9], "900 K": [6.4, 6.4, 6.4, 6.1]}, "highest_power_factor_over_relaxation_time_1e10_W_per_m_K2_s": {"300 K": 9.7, "600 K": 15, "900 K": 18}, "doping_at_that_power_factor_per_cm3": {"300 K": 1e+21, "600 K": 1e+21, "900 K": 1e+21}, "seebeck_coefficient_at_that_power_factor_microvolt_per_K": {"300 K": 207, "600 K": 259, "900 K": 278}, "gap_of_these_bands_eV": 2.43}, "structure": {"origin_choice": 2, "cell": {"a": 10.541}, "sites": [["La", "16c", 0, 0, 0], ["Pt", "16d", 0.5, 0.5, 0.5], ["O", "8a", 0.125, 0.125, 0.125], ["O", "48f", 0.4188, 0.125, 0.125]], "relaxed_in": "r²SCAN", "starting_structure": "a calculated one from the Materials Project"}, "ground_state": {"method": "r²SCAN", "program": "dft", "energy_above_hull_meV_per_atom": 1, "magnetic_order": "none"}, "notes_on_the_results": {"notes": ["The holes are so heavy that they may hop rather than move in bands, which the calculation assumes.", "The bands are r²SCAN's, corrected by a fit to HSE06's own levels at 33 k-points. Near the edges the fit misses a point that is left out of it by about 2 meV, on average.", "The bands have a gap of 2.43 eV, against a gap of 1.17 eV in r²SCAN with spin–orbit coupling. HSE06 places f bands only roughly, so these results would be unreliable if the narrow f bands of La lay near a band edge, which this calculation doesn't tell.", "Within 0.3 eV of their top, the valence bands have maxima at a point near k = (0.85, 0.01, 0.01) (3 valleys). Here k is in the reciprocal axes of the conventional cell. Valleys with a barrier of under 15 meV between them count as one.", "The highest power factor is sought among the dopings of 10¹⁷ to 10²¹ per cm³ that give the coefficient the carriers' own sign, and leave the Fermi level within 0.5 eV of the gap. At 300, 600 and 900 K it is still rising at one of those limits."]}, "run_times": {"this_property": ["r²SCAN+SOC single point with band energies, 6 runs (22 atoms, 3×3×3 k-mesh): from 7 s (bands at 3 k-points) to 33 s (bands at 61 k-points) on 16 vCPUs (AMD EPYC), summing to 77 s.", "Gaussian-process model of a hybrid's correction to the bands, 3 runs: 1 s each on 4 vCPUs (Intel Xeon), summing to 3 s.", "HSE06+SOC single point with band energies, 4 runs (22 atoms, 16 k-points, light settings): from 63 s to 2.2 min (both of those: bands at 6 k-points) on 32 vCPUs, summing to 6.1 min.", "BoltzTraP2, band interpolation and Boltzmann transport (22 atoms, 14 bands, 40 irreducible k-points): 5 s on 4 vCPUs (Intel Xeon).", "BoltzTraP2, band interpolation and search for valleys (22 atoms, 14 bands, 40 irreducible k-points): 2 s on 4 vCPUs (Intel Xeon).", "Together these used 3.6 vCPU-hours."]}}